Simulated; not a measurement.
{"material": "amorphous Ga₄₀In₃₂Zn₂₈ oxide", "family": "amorphous oxide semiconductors", "design": {"base": "Zn", "second": "In", "second_percent": 32, "third": "Ga", "third_percent": 40, "fourth": null, "fourth_percent": 0}, "nominal_atomic_percent": {"Ga": 16.95, "In": 13.56, "O": 57.63, "Zn": 11.86}, "method": "The learned potential PET-MAD-S 1.6 cooled 6 melts of about 98 atoms (starting temperature 3100 to 3700 K) at 69 to 81 K/ps, with its pressure corrected to DFT's, to 45% of their starting temperature, and then to 300 K in a few ps. r²SCAN+rVV10 then relaxed each glass's atoms and volume at 0 K. Springs kept the hot anions from pairing. So fast a quench leaves more disorder than a real glass has, and the composition may really crystallise or unmix. VASP then calculated the cells in r²SCAN+rVV10 at one k-point, without spin. A cell counts as relaxed if no force is over 0.15 eV/Å. A learned potential proposes how the ions follow a strain or a field, and directions in which it slides are pinned. That can leave one cell's modulus a fifth too high. The moduli are Voigt's averages, an upper bound. Neighbours are counted within 1.32 times the cation's usual distance to its three nearest anions, and their means are over the cations. The mean bond length averages each kind of bond's median. The formation energy is from the elements' crystals and molecules, whose runs had their own cutoff and k-meshes, with no correction. The electrons' responses are plain r²SCAN's. ε∞ is from our DFT code, by perturbation theory on a 3×3×3 mesh, with the cells as VASP had relaxed them. The ions' part of κ is VASP's, with Born charges from a finite field at one k-point. The spectrum is VASP's, of independent electrons on a 3×3×3 mesh, with the empty bands raised by HSE06's shift. Tauc's line is fitted where α is 30,000 to 200,000 per cm, and no gap is given where it ends well below the cells' lowest transitions. The index is at 633 nm, from our DFT code's ε∞, with that spectrum's dispersion.", "check_against_measurements": {"summary": "Against measurements on dense films and bulk glasses of oxides and oxynitrides, this method's mean error, and its root-mean-square error in a change, were: density 1% low and 5% (45 cases); Young's modulus 18% low and 21% (29 cases); index 1% high and 3% (34 cases); dielectric constant κ 3% low and 37% (76 cases); Tauc gap 13% low and 23% (31 cases, and 1 with no value). Over amorphous materials of all sorts, they were 1% high and 2% for 50 bond lengths, and 1% high and 13% for 53 coordination numbers. No formation energy or thermal conductivity was compared. Those cases had ε∞ from VASP's finite field at one k-point, so the index and κ with our DFT code's ε∞ haven't been compared with measurements.", "properties": {"density": {"bar": "met", "least_change_taken_as_resolved": "12%"}, "Young's modulus": {"bar": "missed, with an error in a change of 21% (23% among films), against a bar of 11% and 64% for predicting no change", "least_change_taken_as_resolved": "26%"}, "refractive index": {"bar": "missed, with an error in a change of 4.1% among films, against a bar of 3.5% and 19% for predicting no change", "least_change_taken_as_resolved": "7%"}, "dielectric constant κ": {"bar": "missed, with an error in a change of 37% (45% among films), against a bar of 15% and 90% for predicting no change", "least_change_taken_as_resolved": "57%"}, "mean bond length": {"bar": "missed, with an error in a change of 2.7% among films, against a bar of 2% and 22% for predicting no change", "least_change_taken_as_resolved": "4%"}, "mean coordination number": {"bar": "missed, with an error in a change of 13% (15% among films), against a bar of 10% and 69% for predicting no change", "least_change_taken_as_resolved": "17%"}}}, "density_g_per_cm3": {"mean": 5.827, "standard_error": 0.06, "cells": 6}, "youngs_modulus_gpa": {"mean": 105.364, "standard_error": 4.44, "cells": 6}, "refractive_index": {"mean": 2.053, "standard_error": 0.011, "cells": 4}, "static_dielectric_constant": {"mean": 13.596, "standard_error": 0.273, "cells": 4}, "mean_coordination": {"mean": 4.768, "standard_error": 0.07, "cells": 6}, "mean_bond_length_angstrom": {"mean": 2.008, "standard_error": 0.006, "cells": 6}, "formation_energy_ev_per_atom": {"mean": -1.808, "standard_error": 0.008, "cells": 6}, "reuss_lower_bound_on_youngs_modulus_gpa": 97.759, "neighbours": {"Ga": {"O": {"number": 4.44, "median_distance_angstrom": 1.878}}, "In": {"O": {"number": 5.525, "median_distance_angstrom": 2.148}}, "O": {"Ga": {"number": 1.306, "median_distance_angstrom": 1.878}, "In": {"number": 1.3, "median_distance_angstrom": 2.148}, "Zn": {"number": 0.9, "median_distance_angstrom": 1.996}}, "Zn": {"O": {"number": 4.371, "median_distance_angstrom": 1.996}}}, "notes_on_the_results": {"remarks": ["HSE06's highest filled and lowest empty levels at Γ, which may be a defect's, lie 2.73, 2.56, 2.75, 2.53 eV apart in the cells. It puts the six levels on each side of the gap 1.21 eV further apart, on average, than r²SCAN does.", "No Tauc gap is given, since the fitted line ends below the cells' lowest transitions.", "The cells' own indices are 2.063, 2.064, 2.020, 2.064, and those cells' mean density is 5.864 g/cm³."]}, "run_times": ["melt and quench on the learned potential PET-MAD-S 1.6, 6 runs (97 to 99 atoms): 9,890 to 11,165 s each on 4 vCPUs (AMD EPYC).", "r²SCAN response to a field in our DFT code, 4 runs (97 to 99 atoms): 27 to 32 s each on one H100."]}